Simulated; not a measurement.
{"material": "amorphous SiO₂/largely crystalline HfO₂ with an oxide layer of 50% Dy and 50% Nb", "family": "dipole layers between amorphous silica and largely crystalline hafnia", "design": {"dopant": "Dy", "codopant": "Nb", "share": 50}, "added_cations_1e14_per_cm2": {"Dy": 3.63, "Nb": 3.63}, "method": "Learned potentials made this structure. NEP89 quenched the two films, and PET-MAD relaxed them, and then, with every mass set to 25 u, melted the middle of the stack at 5000 K, held it at 3200 K for 4.5 ps, cooled it to 1400 K in 9 ps and then to 100 K, and relaxed it. r²SCAN in our DFT code at 500 eV (PAW, Γ point, dipole correction) then relaxed it for up to 12 steps, towards 0.12 eV/Å. Atoms tagged 0 stayed where the potentials put them, and those tagged 2 moved as one body. The undoped stacks' and crystalline oxides' values were calculated beforehand in our DFT code, with the same PAW files. A threshold shift is the vacuum step of a blank, which is the same stack with a layer of HfO₂, less this stack's. The learned potential is poor for open 4f shells, so it melted Y in place of Dy, and only the DFT relaxation tells the two apart. There Dy is trivalent, with its 4f electrons held in the core, so their levels are left out of the gap.", "check_against_measurements": "This method missed its check: for six elements, differences between mean shifts were 0.32 V off, where 0.25 was allowed and predicting no change gives 0.44. That supports a large change's direction, and not its size. The other quantities are unchecked. Measured with Dy alone, in other stacks: about −0.25 V from a 1 nm cap, of which an unknown share reached the interface (Van Elshocht et al., Journal of Vacuum Science and Technology B 27, 209, 2009). No measured shift was compared for Nb.", "limits": "There is no silicon channel, gate metal or fixed charge, and the layer was put at the interface by hand. The potentials have no explicit long-range electrostatics. PET-MAD's energies favour large dipoles more than r²SCAN's do, so it probably exaggerates differences between layers. The slab's free faces can set its gap. The melt's height is fixed by an assumed volume for each oxide, which the added thickness mostly repeats.", "note": "This is one small glass. Its step scatters from glass to glass by 0.6 to 1.2 V, depending on the layer, so only the mean of many is a prediction. A state's shares are as our DFT code divides it among the atoms, and another division would give other shares.", "caution": "Some of these results are doubtful; see the notes after them.", "zero_of_the_shifts": "The blank only adds HfO₂ to HfO₂, which should shift nothing, yet its vacuum step lies 0.26 ± 0.05 V from that of the stack with no layer, for an unknown cause. So the zero of these shifts is unsure by about that much, and those from the blank were mostly more negative than the measured ones.", "threshold_shift_of_all_cells_V": {"mean": -0.308, "standard_error": 0.074, "cells": 126, "mean_from_the_stack_with_no_layer": -0.041}, "r2SCAN": {"vacuum_step_hafnia_less_silica_eV": -1.367, "slab_gap_eV": 3.423, "highest_filled_state_shares": {"O": 0.96, "Si": 0.02, "Hf": 0.01, "Dy": 0.01, "Nb": 0.0}, "lowest_empty_state_shares": {"O": 0.32, "Si": 0.01, "Hf": 0.03, "Dy": 0.01, "Nb": 0.62}, "threshold_shift_V": -0.061, "largest_force_left_eV_per_angstrom": 0.53, "dopants": {"Dy": {"effective_coordination_number": 5.63, "oxygen_bond_angstrom": 2.285, "share_of_its_oxygens_on_Si": 0.19, "share_of_its_oxygens_on_Hf": 0.62}, "Nb": {"effective_coordination_number": 4.29, "oxygen_bond_angstrom": 1.909, "share_of_its_oxygens_on_Si": 0.33, "share_of_its_oxygens_on_Hf": 0.33}}, "Si_O_Si_bridges": 42, "oxygens_on_one_Si": 12, "O_O_bonds": 0}, "structure_from_the_learned_potentials": {"cell_angstrom": [10.5, 10.5, 30.0], "elements": "O Si Si Si O O O Si O O O Si Si O Si O Si Si Si O Si O O Si O O O Si Si O O O O O Si O O Si O O Si O O O O Si O O Si O O O O Si O Si O O O Si Si O O Si O O O O O O O O O O O O O O O Hf O O O Hf O O O Hf O O Hf O Hf O O O O Hf O O O Hf O O Hf O O Hf Hf Hf O O O Hf O Hf O O O O O Hf Hf Hf Hf O O O Hf Hf O O Hf O O O Hf Hf Hf O Hf O O O O Dy Nb Dy Dy O Nb O O O O O O O O O Dy O O O Nb Nb O O", "tags": "001111000001101110010001101001100011101001111100110101001111100011011110122121111112121212212111211222211221211221212212121221111222122211212221111111111111111111111111", "positions_angstrom": [[3.377, 3.662, 6.127], [4.443, 4.417, 7.111], [6.898, 6.271, 9.283], [3.007, 10.315, 12.281], [7.793, 9.428, 11.507], [9.765, 5.187, 12.369], [4.053, 10.207, 8.575], [3.452, 9.07, 7.573], [10.32, 10.194, 5.94], [0.429, 7.787, 7.224], [9.6, 4.135, 7.438], [2.573, 4.233, 15.152], [4.897, 10.012, 9.985], [0.727, 4.237, 5.483], [2.015, 10.158, 16.408], [3.818, 0.22, 10.94], [1.105, 7.762, 11.56], [1.226, 7.245, 8.572], [0.24, 4.218, 8.557], [3.254, 1.252, 19.035], [5.361, 7.169, 7.055], [0.87, 9.965, 8.395], [9.397, 2.346, 5.45], [6.847, 8.151, 11.43], [0.836, 1.308, 10.184], [4.699, 8.564, 6.668], [7.743, 3.806, 11.726], [9.644, 3.925, 5.851], [10.428, 0.563, 9.07], [1.792, 6.302, 11.757], [9.019, 0.158, 9.7], [4.219, 6.012, 6.988], [7.773, 5.666, 8.083], [6.551, 6.678, 6.063], [1.077, 2.075, 11.593], [5.417, 2.822, 10.769], [9.939, 3.931, 9.97], [0.819, 9.331, 6.895], [1.282, 1.047, 17.006], [2.749, 7.837, 8.41], [1.814, 3.294, 6.33], [7.619, 7.049, 10.496], [1.961, 1.08, 12.549], [2.126, 8.95, 12.064], [5.786, 2.485, 13.335], [2.478, 4.867, 12.01], [6.019, 4.172, 6.718], [0.948, 5.666, 8.668], [7.678, 0.215, 10.565], [6.341, 0.173, 9.641], [9.992, 1.498, 7.817], [10.168, 7.822, 12.316], [1.41, 1.772, 5.919], [4.792, 4.16, 10.115], [2.364, 9.515, 6.444], [7.235, 5.285, 6.573], [2.532, 4.69, 13.618], [1.835, 3.503, 11.388], [0.737, 7.873, 9.985], [9.362, 3.848, 11.529], [6.563, 2.666, 11.936], [4.112, 3.984, 8.635], [5.928, 7.349, 8.583], [10.37, 1.303, 6.236], [6.064, 5.103, 9.927], [10.116, 2.534, 12.169], [1.483, 3.366, 7.928], [5.375, 8.632, 10.861], [3.734, 3.112, 15.337], [7.499, 1.393, 11.608], [3.884, 4.923, 11.216], [8.346, 4.826, 5.457], [8.484, 3.922, 20.202], [3.379, 5.336, 22.733], [10.378, 0.085, 22.73], [8.628, 1.403, 20.874], [6.877, 7.863, 22.543], [9.232, 2.438, 16.272], [10.472, 6.725, 18.819], [1.647, 5.362, 19.166], [4.741, 9.139, 20.095], [1.711, 9.152, 20.48], [5.259, 3.651, 19.588], [10.379, 3.862, 24.119], [8.83, 5.624, 17.054], [8.627, 2.568, 24.49], [8.908, 6.574, 20.92], [1.628, 1.198, 23.012], [7.315, 1.746, 18.604], [5.127, 7.82, 24.498], [3.379, 3.86, 24.115], [4.063, 7.388, 14.915], [5.13, 1.197, 23.012], [0.061, 4.08, 18.51], [1.612, 6.603, 20.861], [1.54, 3.988, 20.675], [3.377, 2.609, 22.529], [4.708, 1.363, 14.696], [5.15, 1.519, 20.925], [1.632, 5.008, 24.549], [3.378, 0.082, 22.727], [8.628, 6.454, 23.03], [1.627, 2.568, 24.483], [5.099, 6.751, 20.937], [7.352, 1.557, 16.539], [8.628, 10.265, 24.546], [10.379, 5.338, 22.737], [8.572, 0.076, 19.168], [10.377, 9.117, 24.125], [1.487, 0.192, 19.198], [6.859, 3.689, 16.427], [5.128, 2.567, 24.485], [10.371, 2.613, 22.531], [8.722, 5.636, 19.141], [5.129, 5.007, 24.548], [10.382, 8.066, 20.425], [10.369, 7.864, 22.544], [8.626, 7.822, 24.505], [5.034, 8.577, 16.95], [6.877, 2.611, 22.53], [2.858, 5.368, 16.269], [8.628, 1.201, 23.015], [6.787, 2.624, 20.374], [5.13, 6.449, 23.026], [6.88, 3.86, 24.118], [10.283, 9.417, 18.742], [2.586, 9.53, 17.837], [8.482, 10.406, 17.023], [3.402, 7.784, 20.444], [3.378, 9.116, 24.122], [6.88, 5.336, 22.735], [1.629, 10.263, 24.543], [10.326, 2.866, 20.467], [5.127, 10.263, 24.544], [1.626, 7.821, 24.497], [8.63, 5.009, 24.55], [6.666, 8.142, 20.334], [3.41, 2.741, 20.322], [6.878, 9.115, 24.124], [1.507, 1.453, 20.873], [1.628, 6.45, 23.027], [6.879, 0.083, 22.73], [3.376, 7.861, 22.541], [8.6, 9.092, 20.623], [5.296, 1.612, 16.834], [9.525, 8.433, 16.615], [4.026, 7.024, 16.693], [4.738, 3.724, 17.357], [4.805, 10.361, 18.247], [7.789, 5.288, 14.238], [8.963, 6.662, 13.296], [5.457, 5.807, 16.822], [7.175, 6.817, 18.95], [6.819, 9.665, 18.979], [7.012, 7.59, 12.964], [3.318, 0.172, 15.655], [4.214, 10.284, 13.385], [0.87, 9.222, 15.826], [3.104, 6.784, 18.615], [7.36, 7.551, 15.78], [5.825, 8.724, 14.716], [10.324, 1.568, 18.896], [6.456, 0.352, 15.057], [9.801, 7.049, 14.797], [7.344, 5.58, 15.992], [0.282, 2.692, 17.087], [1.163, 3.567, 15.678], [2.885, 3.867, 18.597]]}, "structure_after_r2SCAN": {"cell_angstrom": [10.5, 10.5, 30.0], "elements": "O Si Si Si O O O Si O O O Si Si O Si O Si Si Si O Si O O Si O O O Si Si O O O O O Si O O Si O O Si O O O O Si O O Si O O O O Si O Si O O O Si Si O O Si O O O O O O O O O O O O O O O Hf O O O Hf O O O Hf O O Hf O Hf O O O O Hf O O O Hf O O Hf O O Hf Hf Hf O O O Hf O Hf O O O O O Hf Hf Hf Hf O O O Hf Hf O O Hf O O O Hf Hf Hf O Hf O O O O Dy Nb Dy Dy O Nb O O O O O O O O O Dy O O O Nb Nb O O", "tags": "001111000001101110010001101001100011101001111100110101001111100011011110122121111112121212212111211222211221211221212212121221111222122211212221111111111111111111111111", "positions_angstrom": [[3.377, 3.662, 6.127], [4.443, 4.417, 7.111], [6.9, 6.273, 9.278], [2.998, 10.312, 12.253], [7.739, 9.438, 11.519], [9.755, 5.15, 12.325], [4.053, 10.207, 8.575], [3.452, 9.07, 7.573], [10.32, 10.194, 5.94], [0.429, 7.787, 7.224], [9.6, 4.135, 7.438], [2.59, 4.179, 15.119], [4.892, 10.03, 9.975], [0.727, 4.237, 5.483], [2.071, 9.899, 16.105], [3.811, 0.24, 10.921], [1.049, 7.771, 11.564], [1.226, 7.245, 8.572], [0.24, 4.218, 8.557], [3.314, 0.74, 18.833], [5.361, 7.169, 7.055], [0.87, 9.965, 8.395], [9.397, 2.346, 5.45], [6.818, 8.146, 11.402], [0.836, 1.305, 10.18], [4.699, 8.564, 6.668], [7.746, 3.812, 11.704], [9.644, 3.925, 5.851], [10.428, 0.563, 9.07], [1.743, 6.311, 11.78], [9.025, 0.115, 9.692], [4.219, 6.012, 6.988], [7.773, 5.666, 8.083], [6.551, 6.678, 6.063], [1.081, 2.076, 11.583], [5.394, 2.852, 10.796], [9.926, 3.901, 9.948], [0.819, 9.331, 6.895], [1.318, 0.682, 16.874], [2.749, 7.837, 8.41], [1.814, 3.294, 6.33], [7.632, 7.069, 10.47], [1.976, 1.098, 12.544], [2.083, 8.969, 12.031], [5.865, 2.482, 13.355], [2.443, 4.88, 11.99], [6.019, 4.172, 6.718], [0.948, 5.666, 8.668], [7.682, 0.211, 10.552], [6.343, 0.182, 9.63], [9.992, 1.498, 7.817], [10.078, 7.833, 12.254], [1.41, 1.772, 5.919], [4.777, 4.185, 10.118], [2.364, 9.515, 6.444], [7.235, 5.285, 6.573], [2.519, 4.639, 13.585], [1.808, 3.516, 11.351], [0.724, 7.869, 9.977], [9.361, 3.809, 11.496], [6.572, 2.673, 11.922], [4.112, 3.984, 8.635], [5.928, 7.349, 8.583], [10.37, 1.303, 6.236], [6.058, 5.119, 9.942], [10.111, 2.511, 12.16], [1.483, 3.366, 7.928], [5.352, 8.635, 10.822], [3.861, 3.19, 15.31], [7.508, 1.41, 11.57], [3.848, 4.952, 11.194], [8.346, 4.826, 5.457], [8.541, 3.481, 19.95], [3.417, 4.878, 22.521], [10.416, -0.373, 22.518], [8.662, 0.988, 20.683], [6.915, 7.405, 22.331], [9.259, 2.248, 15.973], [10.55, 6.178, 18.805], [1.725, 4.965, 18.974], [4.85, 8.715, 19.854], [1.774, 8.701, 20.191], [5.277, 3.308, 19.532], [10.416, 3.404, 23.907], [8.987, 6.079, 16.903], [8.665, 2.11, 24.278], [8.744, 6.168, 20.63], [1.666, 0.74, 22.801], [7.189, 1.207, 18.496], [5.165, 7.362, 24.286], [3.417, 3.402, 23.904], [3.698, 7.56, 14.827], [5.168, 0.739, 22.801], [0.089, 3.69, 18.222], [1.722, 6.159, 20.694], [1.576, 3.533, 20.436], [3.415, 2.151, 22.317], [4.75, 1.388, 14.695], [5.203, 1.052, 20.675], [1.67, 4.55, 24.338], [3.416, -0.376, 22.515], [8.666, 5.996, 22.818], [1.665, 2.11, 24.272], [5.166, 6.315, 20.753], [7.491, 1.322, 16.437], [8.666, 9.807, 24.335], [10.417, 4.88, 22.525], [8.635, -0.35, 19.034], [10.415, 8.659, 23.913], [1.528, -0.241, 18.94], [7.236, 3.98, 17.033], [5.166, 2.109, 24.273], [10.409, 2.155, 22.32], [8.692, 5.19, 18.791], [5.167, 4.549, 24.336], [10.444, 7.615, 20.222], [10.407, 7.406, 22.332], [8.663, 7.364, 24.293], [5.096, 8.47, 16.772], [6.915, 2.153, 22.318], [2.673, 5.373, 16.212], [8.666, 0.743, 22.803], [6.826, 2.261, 20.217], [5.168, 5.991, 22.814], [6.918, 3.402, 23.906], [10.312, 8.969, 18.507], [2.546, 8.961, 17.409], [8.553, 10.223, 16.871], [3.496, 7.39, 20.269], [3.416, 8.658, 23.91], [6.918, 4.878, 22.523], [1.667, 9.805, 24.332], [10.354, 2.444, 20.267], [5.165, 9.805, 24.333], [1.663, 7.363, 24.285], [8.668, 4.551, 24.339], [6.792, 7.588, 20.131], [3.446, 2.276, 20.089], [6.916, 8.657, 23.912], [1.529, 0.979, 20.635], [1.666, 5.992, 22.815], [6.917, -0.375, 22.518], [3.414, 7.403, 22.33], [8.727, 8.689, 20.491], [5.472, 1.754, 16.656], [9.597, 8.274, 16.325], [3.81, 7.112, 16.558], [4.904, 3.815, 17.342], [5.127, 10.128, 18.227], [7.732, 5.267, 14.307], [8.92, 6.586, 13.222], [5.335, 5.846, 16.362], [7.042, 6.274, 18.676], [7.01, 9.085, 18.758], [6.907, 7.532, 12.907], [3.413, 0.115, 15.609], [4.225, 10.265, 13.332], [0.909, 9.124, 15.364], [3.218, 6.384, 18.506], [7.446, 7.666, 15.556], [5.683, 8.694, 14.582], [10.34, 1.172, 18.683], [6.471, 0.235, 15.011], [9.935, 6.833, 14.617], [7.338, 5.752, 16.029], [0.314, 2.34, 16.86], [1.272, 3.289, 15.572], [2.972, 3.437, 18.386]]}, "notes_on_the_results": {"known_limit": "Where our DFT code holds a lanthanide's 4f shell in the core, it uses pslibrary's PAW files with an added f projector. That projector was set by agreement with VASP, so a repeat in VASP isn't wholly independent. "}, "run_times": ["melt and quench of 2 cells with the learned potential PET-MAD, 64 runs (168 atoms): 1,987 to 5,715 s each on 4 vCPUs (AMD EPYC, Intel Xeon).", "r²SCAN relaxation in our DFT code, 127 runs (168 atoms): 121 to 622 s each on 16 vCPUs (AMD EPYC, Intel Xeon).", "HSE06 single point in our DFT code, 4 runs (168 atoms): 424 to 1,151 s each on 16 vCPUs (AMD EPYC, Intel Xeon)."]}